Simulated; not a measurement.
{"formula": "TlAs3O8", "space_group": "P-3", "property": "band gap", "method": {"name": "HSE06, without phonons or spin–orbit coupling, but for the values that name the coupling", "program": "dft", "known_error": "In our tests on 150 semiconductors to which it gave 1 to 4 eV, HSE06 missed the measured gap by 0.3 eV on average, and was up to about 1 eV too narrow in ionic ones."}, "notes": ["HSE06's band edges were sought on its k-mesh, at points where the ground state's bands lie at or near their edges, and where its own levels pointed to a narrower gap. So a place that symmetry doesn't fix is usually taken from those bands, and is only rough.", "The change that spin–orbit coupling makes to the gap is from HSE06 made self-consistent with it.", "Coordinates of k are in the reciprocal axes of the conventional cell."], "values": {"band_gap_eV": 3.56, "gap_type": "indirect", "valence_top_at": "near k = (0.67, −0.33, 0.2)", "conduction_bottom_at": "A", "least_direct_gap_eV": 4.59, "least_direct_gap_at": "near k = (0.11, −0.06, 0.49)", "band_gap_with_spin_orbit_eV": 3.55, "least_direct_gap_with_spin_orbit_eV": 4.58}, "structure": {"cell": {"a": 4.787, "c": 8.855}, "sites": [["Tl", "1a", 0, 0, 0], ["As", "1b", 0, 0, 0.5], ["As", "2d", "1/3", "2/3", 0.3103], ["O", "2d", "1/3", "2/3", 0.1261], ["O", "6g", 0.0155, 0.3145, 0.3782]], "relaxed_in": "r²SCAN", "starting_structure": "a calculated one from the Alexandria database"}, "ground_state": {"method": "r²SCAN", "program": "dft", "energy_above_hull_meV_per_atom": 13, "band_gap_eV": 2.72, "band_gap_with_spin_orbit_eV": 2.71, "magnetic_order": "none"}, "run_times": {"this_property": ["HSE06 single point with band energies, 2 runs (12 atoms): 14 s (32 k-points, bands at 2 k-points) and 23 s (75 k-points, bands at 6 k-points) on 16 vCPUs.", "HSE06+SOC single point with band energies (12 atoms, 32 k-points, bands at 2 k-points): 93 s on 16 vCPUs (AMD EPYC).", "Together these used 35 vCPU-minutes."]}}